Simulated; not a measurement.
{"material": "amorphous SiO₂/largely crystalline HfO₂ with an oxide layer of 75% Lu and 25% Zr", "family": "dipole layers between amorphous silica and largely crystalline hafnia", "design": {"dopant": "Lu", "codopant": "Zr", "share": 25}, "added_cations_1e14_per_cm2": {"Lu": 5.44, "Zr": 1.81}, "method": "Learned potentials made this structure. NEP89 quenched the two films, and PET-MAD relaxed them, and then, with every mass set to 25 u, melted the middle of the stack at 5000 K, held it at 3200 K for 4.5 ps, cooled it to 1400 K in 9 ps and then to 100 K, and relaxed it. r²SCAN at 500 eV (PAW, Γ point, dipole correction) then relaxed it for up to 12 steps, towards 0.12 eV/Å. Atoms tagged 0 stayed where the potentials put them, and those tagged 2 moved as one body. The undoped stacks' and crystalline oxides' values were calculated beforehand in the DFT code, with the same PAW files. A threshold shift is the vacuum step of a blank, which is the same stack with a layer of HfO₂, less this stack's.", "check_against_measurements": "This method missed its check: for six elements, differences between mean shifts were 0.32 V off, where 0.25 was allowed and predicting no change gives 0.44. That supports a large change's direction, and not its size. The other quantities are unchecked. No measured shift was compared for Lu. No measured shift was compared for Zr.", "limits": "There is no silicon channel, gate metal or fixed charge, and the layer was put at the interface by hand. The potentials have no explicit long-range electrostatics. PET-MAD's energies favour large dipoles more than r²SCAN's do, so it probably exaggerates differences between layers. The slab's free faces can set its gap. The melt's height is fixed by an assumed volume for each oxide, which the added thickness mostly repeats.", "note": "This is one small glass. Its step scatters from glass to glass by 0.6 to 1.2 V, depending on the layer, so only the mean of many is a prediction. A state's shares are as the DFT code divides it among the atoms, and another division would give other shares.", "zero_of_the_shifts": "The blank only adds HfO₂ to HfO₂, which should shift nothing, yet its vacuum step lies 0.26 ± 0.05 V from that of the stack with no layer, for an unknown cause. So the zero of these shifts is unsure by about that much, and those from the blank were mostly more negative than the measured ones. This layer's mean shift is negative from the blank and positive from the stack with no layer, so the calculation doesn't show which way it moves a threshold.", "threshold_shift_of_all_cells_V": {"mean": -0.255, "standard_error": 0.071, "cells": 127, "mean_from_the_stack_with_no_layer": 0.009}, "r2SCAN": {"vacuum_step_hafnia_less_silica_eV": -1.124, "slab_gap_eV": 4.152, "highest_filled_state_shares": {"Si": 0.01, "O": 0.91, "Hf": 0.03, "Lu": 0.04, "Zr": 0.01}, "lowest_empty_state_shares": {"Si": 0.0, "O": 0.39, "Hf": 0.54, "Lu": 0.02, "Zr": 0.05}, "threshold_shift_V": -0.789, "largest_force_left_eV_per_angstrom": 1.611, "dopants": {"Lu": {"effective_coordination_number": 5.74, "oxygen_bond_angstrom": 2.24, "share_of_its_oxygens_on_Si": 0.48, "share_of_its_oxygens_on_Hf": 0.62}, "Zr": {"effective_coordination_number": 5.59, "oxygen_bond_angstrom": 2.114, "share_of_its_oxygens_on_Si": 0.0, "share_of_its_oxygens_on_Hf": 0.92}}, "Si_O_Si_bridges": 42, "oxygens_on_one_Si": 12, "O_O_bonds": 0}, "structure_from_the_learned_potentials": {"cell_angstrom": [10.5, 10.5, 29.0], "elements": "Si Si O O O O Si Si O Si Si Si O O Si O O O O O Si Si Si O Si Si O O Si Si O Si O O O O O Si Si O O O O O O O O O O O Si O Si O O O Si O O O Si O O O O O O O O Si Si O O O O O O O O Hf Hf O Hf Hf O O Hf O O Hf Hf O O O Hf O O O O O O O Hf O O Hf Hf Hf Hf O O Hf Hf O O O Hf Hf O O O O O O Hf O O Hf Hf O O O O Hf O O Hf O O O Hf O Hf O Lu Zr O O Lu O O O O Zr O O O Lu Lu O O O Lu Lu O", "tags": "010100010111011111010101011000001110111100011011101101011010000110011010122222112222222112211212121211111112222112212221112122121212211111221111111111111111111111111", "positions_angstrom": [[0.085, 1.847, 6.288], [1.059, 8.162, 9.369], [5.733, 1.923, 8.951], [1.515, 2.77, 11.338], [9.48, 2.924, 5.657], [9.494, 8.159, 6.228], [8.336, 3.964, 6.284], [9.773, 8.256, 13.99], [6.788, 7.422, 5.998], [3.038, 2.4, 11.294], [6.846, 2.322, 10.031], [3.794, 0.96, 13.104], [6.843, 3.628, 5.709], [0.411, 7.144, 13.516], [5.044, 7.614, 11.164], [3.657, 2.654, 12.911], [5.611, 6.087, 11.127], [9.408, 7.936, 15.541], [8.656, 5.58, 6.18], [4.392, 5.652, 13.562], [0.212, 9.227, 6.579], [0.014, 3.374, 11.531], [4.4, 2.756, 8.556], [7.268, 2.052, 13.936], [8.275, 7.118, 6.66], [8.813, 7.253, 9.737], [1.323, 8.852, 10.778], [4.267, 8.167, 5.217], [3.259, 9.254, 5.967], [3.869, 7.798, 8.335], [1.657, 8.867, 5.856], [5.261, 3.991, 5.97], [5.291, 0.493, 13.468], [8.189, 6.096, 10.673], [8.586, 8.659, 10.569], [4.216, 2.88, 5.345], [4.037, 6.066, 16.007], [6.679, 1.062, 12.814], [4.348, 6.96, 14.464], [3.705, 3.097, 10.004], [1.594, 2.156, 5.739], [10.28, 0.24, 6.092], [2.362, 7.375, 8.763], [4.797, 8.035, 9.62], [2.737, 0.223, 14.054], [8.092, 7.309, 8.28], [8.27, 1.727, 9.522], [3.33, 0.782, 11.525], [6.848, 3.912, 10.289], [3.715, 9.208, 7.538], [6.958, 5.211, 11.253], [6.236, 8.583, 11.719], [5.203, 6.975, 5.896], [7.253, 4.736, 12.778], [8.313, 3.641, 7.864], [7.844, 10.452, 12.515], [7.771, 8.904, 11.938], [0.012, 2.103, 7.89], [10.388, 7.02, 9.527], [4.516, 6.73, 7.336], [3.172, 1.799, 6.016], [5.078, 5.465, 5.27], [3.427, 1.845, 7.627], [0.216, 4.809, 12.286], [9.965, 3.574, 10.009], [3.462, 0.288, 5.46], [4.916, 3.97, 7.583], [3.796, 7.908, 12.098], [6.296, 1.686, 11.408], [9.313, 2.744, 8.758], [0.341, 5.459, 13.757], [0.502, 9.185, 8.198], [0.401, 5.695, 19.712], [4.343, 4.226, 21.97], [1.867, 2.471, 23.728], [4.676, 5.976, 23.782], [9.926, 2.469, 23.783], [1.867, 5.974, 23.729], [8.7, 4.24, 17.849], [7.202, 8.395, 15.899], [3.233, 9.473, 22.255], [7.116, 9.475, 23.727], [5.821, 7.722, 23.357], [0.569, 4.218, 23.358], [4.343, 0.724, 21.971], [1.816, 7.724, 21.769], [0.568, 7.72, 23.356], [8.544, 0.512, 17.899], [5.961, 1.395, 18.344], [0.572, 0.719, 23.358], [8.484, 9.472, 22.255], [5.853, 9.625, 16.806], [5.793, 7.212, 18.265], [9.596, 0.72, 21.97], [4.201, 2.556, 18.083], [7.066, 7.72, 21.77], [8.043, 10.142, 15.311], [1.867, 9.471, 23.728], [3.072, 9.432, 20.101], [7.117, 5.975, 23.729], [8.231, 6.075, 20.081], [3.317, 0.377, 17.973], [5.673, 5.487, 17.09], [8.653, 2.619, 15.794], [8.295, 2.448, 20.154], [1.594, 7.503, 19.589], [9.155, 4.272, 19.72], [3.232, 5.975, 22.255], [5.818, 0.722, 23.357], [4.675, 9.472, 23.782], [7.114, 2.471, 23.727], [2.121, 0.67, 16.078], [10.11, 9.406, 17.623], [9.926, 5.97, 23.78], [1.816, 4.222, 21.772], [9.489, 5.173, 14.648], [8.482, 2.469, 22.256], [8.483, 5.97, 22.255], [4.673, 2.476, 23.783], [2.95, 4.123, 17.958], [3.013, 2.353, 19.931], [8.309, 8.141, 17.78], [9.593, 4.218, 21.971], [0.581, 9.431, 19.388], [3.233, 2.475, 22.255], [7.066, 0.722, 21.771], [0.841, 1.011, 17.798], [5.818, 4.224, 23.358], [7.602, 4.136, 14.606], [7.063, 4.224, 21.772], [5.938, 9.464, 19.698], [1.816, 0.725, 21.77], [9.594, 7.721, 21.968], [7.286, 7.839, 19.591], [8.409, 9.463, 20.15], [2.938, 6.034, 20.152], [7.369, 0.684, 19.6], [5.57, 3.997, 18.289], [4.344, 7.724, 21.968], [9.926, 9.47, 23.782], [1.917, 0.519, 19.556], [0.394, 7.429, 17.802], [1.926, 4.32, 19.607], [2.98, 7.791, 18.054], [7.045, 1.139, 16.414], [4.542, 9.13, 18.339], [1.712, 5.174, 14.55], [5.82, 3.982, 15.514], [9.41, 6.063, 16.875], [5.724, 7.758, 14.727], [1.189, 9.376, 16.294], [0.286, 3.114, 19.235], [0.656, 1.82, 15.385], [10.306, 2.9, 17.085], [0.551, 4.656, 16.839], [9.686, 2.397, 12.483], [3.015, 7.898, 14.606], [3.621, 4.109, 14.711], [2.008, 7.066, 16.289], [3.612, 2.192, 16.128], [7.362, 6.019, 16.082], [8.381, 8.028, 13.177], [9.47, 1.104, 14.097], [2.023, 8.797, 12.722], [10.481, 9.657, 13.638]]}, "structure_after_r2SCAN": {"cell_angstrom": [10.5, 10.5, 29.0], "elements": "Si Si O O O O Si Si O Si Si Si O O Si O O O O O Si Si Si O Si Si O O Si Si O Si O O O O O Si Si O O O O O O O O O O O Si O Si O O O Si O O O Si O O O O O O O O Si Si O O O O O O O O Hf Hf O Hf Hf O O Hf O O Hf Hf O O O Hf O O O O O O O Hf O O Hf Hf Hf Hf O O Hf Hf O O O Hf Hf O O O O O O Hf O O Hf Hf O O O O Hf O O Hf O O O Hf O Hf O Lu Zr O O Lu O O O O Zr O O O Lu Lu O O O Lu Lu O", "tags": "010100010111011111010101011000001110111100011011101101011010000110011010122222112222222112211212121211111112222112212221112122121212211111221111111111111111111111111", "positions_angstrom": [[0.085, 1.847, 6.288], [1.078, 8.158, 9.347], [5.733, 1.923, 8.951], [1.496, 2.566, 11.274], [9.48, 2.924, 5.657], [9.494, 8.159, 6.228], [8.336, 3.964, 6.284], [9.808, 8.222, 13.795], [6.788, 7.422, 5.998], [3.05, 2.317, 11.227], [6.859, 2.38, 9.991], [3.899, 0.887, 12.966], [6.843, 3.628, 5.709], [0.432, 7.096, 13.324], [5.199, 7.665, 11.11], [3.684, 2.566, 12.814], [5.768, 6.168, 11.047], [9.444, 7.917, 15.325], [8.656, 5.58, 6.18], [4.477, 5.495, 13.395], [0.212, 9.227, 6.579], [0.061, 3.336, 11.455], [4.4, 2.756, 8.556], [7.332, 2.027, 13.874], [8.275, 7.118, 6.66], [8.89, 7.245, 9.691], [1.418, 8.814, 10.751], [4.267, 8.167, 5.217], [3.259, 9.254, 5.967], [3.869, 7.798, 8.335], [1.657, 8.867, 5.856], [5.261, 3.991, 5.97], [5.396, 0.432, 13.333], [8.315, 6.108, 10.668], [8.727, 8.697, 10.449], [4.216, 2.88, 5.345], [4.077, 5.834, 15.912], [6.765, 1.08, 12.718], [4.354, 7.002, 13.902], [3.691, 3.114, 9.983], [1.594, 2.156, 5.739], [10.28, 0.24, 6.092], [2.362, 7.375, 8.763], [4.707, 8.088, 9.659], [2.842, 0.118, 13.894], [8.092, 7.309, 8.28], [8.274, 1.735, 9.525], [3.444, 0.708, 11.382], [6.882, 3.98, 10.17], [3.715, 9.208, 7.538], [7.068, 5.221, 11.19], [6.328, 8.75, 11.497], [5.203, 6.975, 5.896], [7.327, 4.7, 12.689], [8.313, 3.641, 7.864], [7.962, 10.539, 12.317], [7.874, 8.996, 11.774], [0.012, 2.103, 7.89], [10.448, 6.981, 9.463], [4.516, 6.73, 7.336], [3.172, 1.799, 6.016], [5.078, 5.465, 5.27], [3.427, 1.845, 7.627], [0.346, 4.798, 12.097], [9.995, 3.586, 9.959], [3.462, 0.288, 5.46], [4.916, 3.97, 7.583], [4.077, 7.808, 12.289], [6.314, 1.831, 11.402], [9.313, 2.744, 8.758], [0.431, 5.418, 13.577], [0.502, 9.185, 8.198], [0.472, 5.708, 19.476], [4.425, 4.19, 21.681], [1.949, 2.434, 23.439], [4.758, 5.939, 23.492], [10.007, 2.432, 23.493], [1.949, 5.937, 23.439], [8.8, 4.253, 17.536], [7.189, 8.358, 15.6], [3.315, 9.436, 21.966], [7.198, 9.438, 23.437], [5.903, 7.685, 23.067], [0.651, 4.181, 23.068], [4.425, 0.687, 21.682], [1.897, 7.687, 21.48], [0.65, 7.683, 23.067], [8.595, 0.438, 17.646], [6.065, 1.447, 18.076], [0.653, 0.682, 23.068], [8.566, 9.435, 21.965], [5.888, 9.601, 16.527], [5.834, 7.205, 18.006], [9.677, 0.684, 21.681], [4.274, 2.51, 17.845], [7.148, 7.683, 21.48], [8.082, 10.102, 15.041], [1.949, 9.434, 23.439], [3.159, 9.388, 19.832], [7.199, 5.938, 23.44], [8.286, 6.06, 19.774], [3.399, 0.331, 17.724], [5.725, 5.456, 16.868], [8.849, 2.544, 15.626], [8.369, 2.412, 19.871], [1.648, 7.52, 19.311], [9.176, 4.244, 19.428], [3.314, 5.938, 21.966], [5.9, 0.685, 23.068], [4.757, 9.435, 23.492], [7.195, 2.434, 23.437], [2.202, 0.712, 15.903], [10.089, 9.39, 17.393], [10.008, 5.933, 23.49], [1.898, 4.186, 21.482], [9.604, 5.123, 14.486], [8.564, 2.432, 21.967], [8.565, 5.933, 21.965], [4.755, 2.439, 23.494], [2.732, 3.83, 17.565], [3.105, 2.346, 19.709], [8.308, 8.115, 17.509], [9.675, 4.181, 21.682], [0.663, 9.489, 19.113], [3.315, 2.438, 21.965], [7.147, 0.685, 21.481], [1.034, 1.232, 17.586], [5.9, 4.187, 23.069], [7.742, 4.113, 14.501], [7.145, 4.187, 21.483], [6.012, 9.464, 19.4], [1.898, 0.688, 21.481], [9.676, 7.684, 21.678], [7.326, 7.825, 19.323], [8.491, 9.415, 19.866], [3.019, 6.001, 19.835], [7.443, 0.653, 19.318], [5.383, 4.104, 18.207], [4.426, 7.687, 21.679], [10.007, 9.433, 23.492], [2.011, 0.507, 19.295], [0.442, 7.483, 17.57], [1.987, 4.311, 19.344], [3.015, 7.772, 17.786], [7.078, 1.123, 16.152], [4.591, 9.061, 18.066], [1.808, 5.07, 14.322], [6.007, 3.852, 15.477], [9.438, 6.164, 16.692], [5.7, 7.706, 14.452], [1.022, 9.613, 16.02], [0.318, 3.179, 18.963], [0.878, 1.978, 15.119], [10.538, 3.028, 16.81], [0.664, 4.891, 16.627], [9.66, 2.47, 12.446], [2.973, 7.694, 14.427], [3.721, 4.026, 14.634], [2.134, 6.714, 16.134], [3.866, 2.072, 15.857], [7.419, 6.048, 15.803], [8.389, 8.055, 13.006], [9.606, 1.093, 14.01], [2.031, 8.812, 12.717], [10.536, 9.608, 13.413]]}, "run_times": ["melt and quench of 2 cells with the learned potential PET-MAD, 64 runs (165 atoms): 2,137 to 4,841 s each on 4 vCPUs (AMD EPYC, Intel Xeon).", "r²SCAN relaxation, 127 runs (165 atoms): 140 to 736 s each on 16 vCPUs (AMD EPYC, Intel Xeon).", "HSE06 single point, 4 runs (165 atoms): 404 to 910 s each on 16 vCPUs (AMD EPYC, Intel Xeon)."]}